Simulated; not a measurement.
{"formula": "La2O2Se", "space_group": "P-3m1", "property": "spin–orbit splittings at the band edges", "method": {"name": "r²SCAN with spin–orbit coupling", "program": "dft", "known_error": "In our tests on 11 semiconductors with no atom heavier than tellurium, r²SCAN's split-off energies were typically 5% under the measured ones (in Carrier and Wei, arXiv:cond-mat/0403409), while its gaps are usually too narrow, and its spin splittings have had only one test against measurement (Sakano et al., arXiv:1205.3005)."}, "notes": ["The bands, and so the gap, were made self-consistent with spin–orbit coupling, with no atom moved.", "The crystal has an inversion, which with time reversal keeps every level twofold, so no band's spins are split.", "The remaining notes are on the crystal's structure and ground state.", "The gap in r²SCAN is typically 20 to 30% too narrow, by our tests."], "structure": {"cell": {"a": 4.093, "c": 7.172}, "sites": [["La", "2d", "1/3", "2/3", 0.2885], ["O", "2d", "1/3", "2/3", 0.6236], ["Se", "1a", 0, 0, 0]], "relaxed_in": "r²SCAN", "starting_structure": "a measured one from the Crystallography Open Database"}, "values": {"r²SCAN_gap_without_the_coupling_eV": 2.76, "r²SCAN_gap_with_the_coupling_eV": 2.64, "valence_top_at": "A", "conduction_bottom_at": "K", "valence_spin_splitting_meV": 0, "valence_spin_splitting_coefficient_α_eV_Å": 0, "conduction_spin_splitting_meV": 0, "conduction_spin_splitting_coefficient_α_eV_Å": 0}, "ground_state": {"method": "r²SCAN", "program": "dft", "energy_above_hull_meV_per_atom": 0, "magnetic_order": "none"}, "notes_on_the_results": {"notes": ["Without the coupling, neither edge is a threefold level that lies clear of the other bands, so no split-off energy is given."]}, "run_times": {"this_property": ["r²SCAN+SOC single point with band energies (5 atoms, 144 k-points, with a search for the band edges): 24 s on 16 vCPUs (AMD EPYC)."]}}